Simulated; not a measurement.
{"formula": "Mg2SnO4", "space_group": "P4_122", "property": "effective masses", "method": {"name": "r²SCAN without spin–orbit coupling or phonons, as the bare bands' conductivity masses, averaged over each edge's carriers at 300 K", "program": "The DFT code and BoltzTraP2 26.3.1", "known_error": "In our tests against HSE06 with spin–orbit coupling, r²SCAN's mean masses were 8% off for the electrons of 12 semiconductors and 13% off for the holes of nine, which were mostly too light."}, "notes": ["A carrier's mass is the harmonic mean over directions.", "The distance to the next band is the least at one k-point, among the states within 0.1 eV of the edge.", "The remaining notes are on the crystal's structure and ground state.", "The gap in r²SCAN is typically 20 to 30% too narrow, by our tests."], "structure": {"cell": {"a": 6.113, "c": 8.635}, "sites": [["Mg", "4a", 0, 0.2326, 0], ["Mg", "4c", 0.251, 0.251, 0.375], ["Sn", "4b", 0.5, 0.2343, 0], ["O", "8d", 0.0132, 0.2532, 0.7578], ["O", "8d", 0.2552, 0.4782, 0.9905]], "relaxed_in": "r²SCAN", "starting_structure": "a calculated one from the Alexandria database"}, "values": {"electron_mass_mₑ": 0.35, "electron_masses_by_direction_mₑ": {"in the ab plane": 0.35, "along c": 0.36}, "electron_density_of_states_mass_mₑ": 0.35, "effective_density_of_conduction_states_at_300_K_per_cm3": 5.1e+18, "conduction_bottom_at": "Γ", "distance_to_the_next_conduction_band_eV": 1.94, "hole_mass_mₑ": 2.7, "hole_masses_by_direction_mₑ": {"in the ab plane": 2.0, "along c": 6.8}, "hole_density_of_states_mass_mₑ": 5.3, "effective_density_of_valence_states_at_300_K_per_cm3": 3.1e+20, "valence_top_at": "X", "distance_to_the_next_valence_band_eV": 0.0}, "ground_state": {"method": "r²SCAN", "program": "dft", "energy_above_hull_meV_per_atom": 0, "magnetic_order": "none"}, "run_times": {"this_property": ["r²SCAN single point with band energies, 6 runs (28 atoms, 36 k-points): from 11 s (bands at 24 k-points) to 59 s (bands at 320 k-points) on 16 vCPUs (AMD EPYC), summing to 3.3 min.", "BoltzTraP2, band interpolation and Boltzmann transport (28 atoms, 13 bands, 412 irreducible k-points): 10 s on 4 vCPUs (Intel Xeon).", "Together these used 53 vCPU-minutes."]}}